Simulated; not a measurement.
{"formula": "TiO2", "space_group": "P2_1/c", "property": "point defect", "of": {"defect": "S on O's site", "site": ["O", "4e", 0.0537, 0.742, 0.5366]}, "method": {"name": "r²SCAN supercell at one k-point, searched from several starting structures in PBEsol, relaxed in VASP, given its energies by single points in our DFT code, corrected for its size, and set against HSE06's band edges", "program": "VASP 6.6.1 for the supercells' structures, with our DFT code for their energies, our DFT code for the band edges and the permittivity, and pydefect 0.10.1 for the correction", "known_error": "This sort of defect wasn't checked systematically, but donors' levels deeper than 0.1 eV were 0.4 eV from measured ones on average, and anion vacancies' 0.6 eV; formation energies were 0.5 eV off for Schottky and Frenkel pairs, nearly all in halides, and a like calculation of neutral oxygen vacancies was 0.8 eV off. All those tests but the oxygen vacancies' had VASP's energies for the supercells, and not our DFT code's. The cells weren't relaxed again in our DFT code, which would usually change the energies only slightly."}, "notes": ["The remaining notes are on the crystal's structure and ground state.", "The gap in r²SCAN is typically 20 to 30% too narrow, by our tests."], "caution": "Some of these results are doubtful; see the notes after them.", "structure": {"cell": {"a": 4.804, "b": 4.866, "c": 5.04, "beta": 99.87}, "sites": [["Ti", "4e", 0.223, 0.0545, 0.2855], ["O", "4e", 0.0537, 0.742, 0.5366], ["O", "4e", 0.4365, 0.1777, 0.6477]], "relaxed_in": "r²SCAN", "starting_structure": "a calculated one from the Materials Project"}, "values": {"host_band_gap_eV": 3.84, "stable_charges": [4, 0], "further_charges_may_be_stable": true, "transition_levels": [{"charges": "+4/0", "above_valence_band_eV": 2.11, "below_conduction_band_eV": 1.73}], "formation_energy_with_fermi_level_at_valence_band_top_eV": {"+4": null, "+2": null, "+1": 1.42, "0": 2.55}, "formation_energy_with_fermi_level_in_mid_gap_eV": null, "growth_for_these_energies": {"favours_the_defect": "most", "chemical_potentials_from_elements_at_0_K_eV": {"S": 0.0, "O": -2.68}, "in_equilibrium_with": ["solid TiS₂ from the Materials Project"]}}, "ground_state": {"method": "r²SCAN", "program": "our DFT code", "energy_above_hull_meV_per_atom": 41, "magnetic_order": "none"}, "notes_on_the_results": {"notes": ["Charges from +4 to −2 were calculated, in a supercell of 96 atoms whose images lie 10.1 Å apart. There, at one mean-value k-point, away from Γ, VASP relaxed 24 defect structures with PBEsol, and then, with r²SCAN, the best at each charge that the defect held. A relaxation stops, often at its first step in the second functional, once it is predicted to gain under 4 meV more in the first or 8 meV in the second, and that gain is counted. One that runs out of steps may have up to 50 meV left. The size correction (after Kumagai and Oba) uses a static permittivity of 21 to 30 by axis. Of two sites it is on the one that is lowest at a charge of 0, by 0.14 eV in PBEsol. Its other charges were started only there, and on another site its levels may differ.", "Aligned by the mean electrostatic potential, HSE06's valence-band top lies 0.60 eV below r²SCAN's, and its conduction-band bottom 0.56 eV above r²SCAN's, whose gap is 2.68 eV with the supercell's settings. Unless it is said below, a deep level stays put while those edges move, so its depth changes by that edge's shift.", "The formation energies and levels are from single points in our DFT code with r²SCAN, at the same k-point, on the structures that VASP relaxed: the perfect cell's and the defect's at charges of +4, +3, +2, +1 and 0, and also as the trapped hole distorts it. The elements' energies are our DFT code's too, as the chemical potentials are. The structures, the spins and the orbitals that decide which states count are VASP's. So are r²SCAN's own gap and band edges above.", "The level (+4/0) is where those two charges cross, but the charge +3 may be stable between them, since its electron might trap itself in so polar a crystal, and no distortion that would trap it was calculated. The charge of 0 may not be stable at all, since the state at a charge of +3 may lie lower.", "At a charge of 0, it has 4 Ti at 2.24 to 2.32 Å and 7 O at 2.54 to 2.71 Å, where O had 4 Ti at 1.99 to 2.22 Å and 7 O at 2.41 to 2.79 Å. At a charge of +4, it has 2 O at 1.56 to 1.61 Å, where O had 4 Ti at 1.99 to 2.22 Å and 2 O at 2.42 Å (of which 4 Ti are now 2.43 to 3.22 Å away and 1 O is now 3.04 Å away), and lies 1.4 Å off the site, and one Ti atom has moved 1.5 Å away from the defect's site.", "O₂ is taken as no richer than at 1000 K and 1 bar, and all else is at 0 K. With the Fermi level near enough to the valence-band top its energy is below zero, so it would form until it had pushed the Fermi level back.", "No charge more positive than +4 was calculated, though it may reach one, so a level may be missing, and the formation energy too high. An electron that might trap itself beside it wasn't sought. Only the nearest neighbours are listed, so longer bonds may be left out. In such a compound of Ti, HSE06's gap may be too wide as well as too narrow, and the levels' depths err with it. The edges' error also passes into the formation energies of charged states, and of those with a shallow or localised carrier.", "With two or more holes, this defect may have a lower structure than the search found, since the atoms around it can then bond or move in more ways than were tried. So the values that this is likeliest to change aren't given, and the others are for the structures that were found.", "The remaining notes are on the crystal's structure and ground state.", "The crystal lies 41 meV per atom above another structure of this formula, a measured one (COD 7206075) in space group I4_1/amd.", "Another structure of this formula, a measured one (COD 9001681) in space group P4_2/mnm, lies 27 meV per atom below the crystal."]}, "run_times": {"this_property": ["Our DFT code, r²SCAN single point (12 atoms, 90 k-points): 7 s on 4 vCPUs (AMD EPYC).", "Our DFT code, HSE06 single point with band energies (12 atoms, 90 k-points, bands at 5 k-points): 59 s on 16 vCPUs (AMD EPYC).", "Our DFT code, r²SCAN single point with band energies (12 atoms, 160 k-points, bands at 4 k-points): 10 s on 4 vCPUs (AMD EPYC).", "Our DFT code, r²SCAN DFPT Γ-point phonons, permittivity and Born charges with their ground state (12 atoms, 126 k-points, further k-points of its own for the field's response): 22 s on 16 vCPUs (AMD EPYC).", "pydefect, finite-size charge corrections, 31 runs: 2 to 9 s each on 4 vCPUs (AMD EPYC), summing to 1.8 min.", "Our DFT code, r²SCAN single point, 7 runs (96 atoms, 1 k-point): from 28 s to 1.8 min (spin-polarised, charged cell) on 4 vCPUs (Intel Xeon), summing to 6.8 min.", "Our DFT code, r²SCAN single point with band energies (12 atoms, 160 k-points, bands at 18 k-points): 14 s on 4 vCPUs (Intel Xeon).", "Its runs, timed or not, include those on the perfect crystal, and any on an element, but not those behind its hull of competing phases."]}}